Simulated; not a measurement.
{"material": "amorphous SiO₂/largely crystalline HfO₂ with an oxide layer of 75% Dy and 25% Na", "family": "dipole layers between amorphous silica and largely crystalline hafnia", "design": {"dopant": "Na", "codopant": "Dy", "share": 75}, "added_cations_1e14_per_cm2": {"Dy": 5.44, "Na": 1.81}, "method": "Learned potentials made this structure. NEP89 quenched the two films, and PET-MAD relaxed them, and then, with every mass set to 25 u, melted the middle of the stack at 5000 K, held it at 3200 K for 4.5 ps, cooled it to 1400 K in 9 ps and then to 100 K, and relaxed it. r²SCAN in our DFT code at 500 eV (PAW, Γ point, dipole correction) then relaxed it for up to 12 steps, towards 0.12 eV/Å. Atoms tagged 0 stayed where the potentials put them, and those tagged 2 moved as one body. The undoped stacks' and crystalline oxides' values were calculated beforehand in our DFT code, with the same PAW files. A threshold shift is the vacuum step of a blank, which is the same stack with a layer of HfO₂, less this stack's. The learned potential is poor for open 4f shells, so it melted Y in place of Dy, and only the DFT relaxation tells the two apart. There Dy is trivalent, with its 4f electrons held in the core, so their levels are left out of the gap.", "check_against_measurements": "This method missed its check: for six elements, differences between mean shifts were 0.32 V off, where 0.25 was allowed and predicting no change gives 0.44. That supports a large change's direction, and not its size. The other quantities are unchecked. Measured with Dy alone, in other stacks: about −0.25 V from a 1 nm cap, of which an unknown share reached the interface (Van Elshocht et al., Journal of Vacuum Science and Technology B 27, 209, 2009). No measured shift was compared for Na.", "limits": "There is no silicon channel, gate metal or fixed charge, and the layer was put at the interface by hand. The potentials have no explicit long-range electrostatics. PET-MAD's energies favour large dipoles more than r²SCAN's do, so it probably exaggerates differences between layers. The slab's free faces can set its gap. The melt's height is fixed by an assumed volume for each oxide, which the added thickness mostly repeats.", "note": "This is one small glass. Its step scatters from glass to glass by 0.6 to 1.2 V, depending on the layer, so only the mean of many is a prediction. A state's shares are as our DFT code divides it among the atoms, and another division would give other shares.", "caution": "Some of these results are doubtful; see the notes after them.", "zero_of_the_shifts": "The blank only adds HfO₂ to HfO₂, which should shift nothing, yet its vacuum step lies 0.26 ± 0.05 V from that of the stack with no layer, for an unknown cause. So the zero of these shifts is unsure by about that much, and those from the blank were mostly more negative than the measured ones.", "threshold_shift_of_all_cells_V": {"mean": -0.84, "standard_error": 0.089, "cells": 127, "mean_from_the_stack_with_no_layer": -0.579}, "r2SCAN": {"vacuum_step_hafnia_less_silica_eV": -1.55, "slab_gap_eV": 4.137, "highest_filled_state_shares": {"O": 0.94, "Si": 0.0, "Hf": 0.04, "Na": 0.0, "Dy": 0.01}, "lowest_empty_state_shares": {"O": 0.39, "Si": 0.0, "Hf": 0.61, "Na": 0.0, "Dy": 0.0}, "threshold_shift_V": -0.378, "largest_force_left_eV_per_angstrom": 0.716, "dopants": {"Dy": {"effective_coordination_number": 5.37, "oxygen_bond_angstrom": 2.275, "share_of_its_oxygens_on_Si": 0.43, "share_of_its_oxygens_on_Hf": 0.57}, "Na": {"effective_coordination_number": 5.1, "oxygen_bond_angstrom": 2.44, "share_of_its_oxygens_on_Si": 0.22, "share_of_its_oxygens_on_Hf": 0.89}}, "Si_O_Si_bridges": 44, "oxygens_on_one_Si": 8, "O_O_bonds": 0}, "structure_from_the_learned_potentials": {"cell_angstrom": [10.5, 10.5, 29.0], "elements": "O O O O Si O O Si Si Si O O Si O O O O Si Si O O O O O Si Si O Si O O O O O Si Si Si O Si Si Si Si O O O O O O Si O O O O O O O O O O Si Si Si O O Si O O Si O O O Si O O O O O Hf O O Hf O O O O Hf O O O O O O O Hf O Hf O Hf O O Hf O O Hf Hf Hf Hf O Hf Hf O O Hf O O Hf O O O O O O Hf Hf O Hf O O O O O Hf Hf Hf O O Hf O Hf O O Hf O O O Na Dy O O O O O Dy O O Na Dy O Dy O Dy Dy O", "tags": "101101000001100010010001011001010111111110001101100101011110111010010001211112222122122111112211122211121112211212122121211121121212222212211222111111111111111111", "positions_angstrom": [[2.416, 6.349, 10.507], [8.428, 9.501, 7.54], [1.221, 2.47, 9.744], [0.786, 6.031, 13.3], [6.46, 1.243, 6.063], [8.804, 8.544, 12.212], [7.334, 5.438, 5.78], [0.918, 10.482, 6.578], [5.293, 10.36, 8.308], [8.407, 6.592, 6.239], [3.147, 2.494, 6.146], [9.056, 5.11, 12.846], [7.475, 8.158, 11.438], [2.041, 4.934, 6.117], [6.105, 4.55, 8.03], [6.341, 0.931, 7.656], [5.06, 0.104, 9.894], [0.314, 2.493, 8.39], [7.405, 8.448, 8.235], [2.02, 9.839, 10.341], [0.814, 1.424, 7.3], [8.409, 8.034, 5.408], [5.873, 8.886, 7.847], [4.734, 5.217, 10.267], [0.693, 5.272, 6.984], [4.842, 8.701, 12.685], [3.732, 9.951, 12.481], [3.574, 0.929, 6.192], [9.287, 2.164, 8.783], [5.385, 2.704, 9.691], [3.861, 0.274, 7.667], [4.303, 7.485, 11.782], [2.281, 0.068, 5.68], [0.724, 9.441, 9.416], [3.767, 6.02, 11.351], [0.072, 5.074, 12.211], [7.239, 3.85, 11.593], [0.998, 6.496, 9.789], [8.96, 1.132, 9.985], [7.663, 2.42, 12.284], [2.167, 10.099, 11.955], [7.872, 6.982, 7.731], [10.147, 10.115, 5.629], [5.003, 0.852, 5.393], [6.269, 9.085, 12.029], [0.334, 7.96, 9.892], [0.218, 3.897, 7.649], [5.945, 1.366, 10.376], [1.455, 1.125, 12.139], [9.927, 5.966, 6.213], [1.153, 6.205, 8.212], [7.14, 6.561, 11.697], [7.592, 0.254, 5.403], [1.311, 9.24, 12.981], [3.555, 4.084, 8.157], [7.404, 0.824, 9.912], [3.616, 5.168, 12.682], [6.195, 1.65, 11.991], [1.753, 2.539, 11.287], [6.264, 4.364, 6.398], [7.452, 5.208, 12.499], [10.009, 10.425, 9.872], [10.487, 5.558, 10.661], [4.898, 4.13, 9.071], [9.0, 1.776, 11.521], [6.743, 2.852, 5.949], [3.355, 4.049, 6.531], [0.698, 3.55, 12.111], [0.94, 9.397, 7.782], [4.732, 4.597, 5.843], [8.635, 9.6, 5.93], [7.546, 8.419, 9.836], [4.54, 9.592, 21.791], [10.12, 9.473, 17.81], [3.301, 1.013, 19.98], [5.564, 6.223, 16.838], [7.063, 2.796, 18.987], [7.309, 0.846, 23.551], [2.011, 9.59, 21.585], [0.769, 2.592, 23.173], [7.309, 7.848, 23.563], [8.824, 2.384, 18.029], [7.309, 4.341, 23.557], [4.866, 4.346, 23.6], [5.934, 8.062, 16.172], [4.866, 7.84, 23.602], [4.545, 2.594, 21.786], [1.271, 7.989, 19.63], [6.318, 3.52, 17.291], [0.605, 4.226, 19.756], [8.357, 4.316, 19.856], [0.381, 6.043, 17.849], [6.014, 2.593, 23.18], [9.788, 9.592, 21.794], [0.01, 1.027, 17.304], [3.976, 2.198, 14.731], [2.592, 2.674, 16.038], [4.867, 0.845, 23.602], [7.26, 6.101, 21.602], [6.013, 9.592, 23.183], [10.076, 0.638, 15.447], [3.252, 6.436, 18.397], [9.181, 7.664, 17.091], [0.764, 6.093, 23.176], [2.016, 2.614, 19.45], [0.07, 9.557, 19.798], [6.239, 0.882, 18.982], [3.426, 7.843, 22.071], [6.009, 6.094, 23.183], [3.619, 2.747, 17.942], [8.74, 0.343, 19.984], [8.673, 7.844, 22.084], [0.888, 2.942, 17.602], [7.259, 9.594, 21.598], [7.007, 6.208, 19.554], [4.543, 6.095, 21.783], [10.122, 4.346, 23.604], [7.428, 8.891, 17.448], [2.062, 7.846, 23.549], [6.054, 7.923, 19.642], [9.789, 6.096, 21.79], [1.666, 6.013, 19.477], [7.247, 9.565, 19.399], [0.787, 0.858, 19.309], [3.429, 4.344, 22.068], [8.23, 6.018, 17.946], [4.544, 9.274, 16.94], [2.016, 2.595, 21.585], [8.765, 8.07, 19.903], [2.063, 4.34, 23.542], [4.314, 4.807, 17.95], [3.431, 0.843, 22.068], [8.677, 4.345, 22.083], [10.122, 0.844, 23.602], [9.792, 2.596, 21.79], [0.768, 9.59, 23.175], [3.142, 4.361, 19.878], [8.68, 0.844, 22.08], [2.062, 0.841, 23.539], [5.798, 4.663, 19.44], [9.738, 4.287, 18.235], [2.013, 6.099, 21.589], [10.12, 7.841, 23.607], [7.265, 2.599, 21.596], [2.301, 8.298, 17.386], [7.329, 4.962, 15.888], [1.106, 3.207, 14.815], [6.512, 4.934, 13.787], [3.294, 2.762, 11.452], [5.072, 8.468, 14.289], [2.951, 4.676, 16.316], [10.251, 8.005, 13.621], [7.872, 7.269, 15.542], [8.103, 2.446, 13.794], [3.55, 10.276, 14.893], [4.208, 0.586, 18.131], [2.136, 0.754, 16.779], [10.25, 1.883, 13.797], [0.147, 7.537, 15.7], [4.633, 3.375, 13.056], [0.899, 5.347, 15.581], [9.451, 4.54, 16.158]]}, "structure_after_r2SCAN": {"cell_angstrom": [10.5, 10.5, 29.0], "elements": "O O O O Si O O Si Si Si O O Si O O O O Si Si O O O O O Si Si O Si O O O O O Si Si Si O Si Si Si Si O O O O O O Si O O O O O O O O O O Si Si Si O O Si O O Si O O O Si O O O O O Hf O O Hf O O O O Hf O O O O O O O Hf O Hf O Hf O O Hf O O Hf Hf Hf Hf O Hf Hf O O Hf O O Hf O O O O O O Hf Hf O Hf O O O O O Hf Hf Hf O O Hf O Hf O O Hf O O O Na Dy O O O O O Dy O O Na Dy O Dy O Dy Dy O", "tags": "101101000001100010010001011001010111111110001101100101011110111010010001211112222122122111112211122211121112211212122121211121121212222212211222111111111111111111", "positions_angstrom": [[2.332, 6.179, 10.52], [8.428, 9.501, 7.54], [1.273, 2.441, 9.697], [0.86, 5.929, 13.014], [6.46, 1.243, 6.063], [8.782, 8.611, 12.204], [7.334, 5.438, 5.78], [0.918, 10.482, 6.578], [5.293, 10.36, 8.308], [8.407, 6.592, 6.239], [3.147, 2.494, 6.146], [9.029, 5.214, 12.74], [7.522, 8.214, 11.358], [2.041, 4.934, 6.117], [6.105, 4.55, 8.03], [6.341, 0.931, 7.656], [5.072, 0.125, 9.892], [0.314, 2.493, 8.39], [7.405, 8.448, 8.235], [2.064, 9.881, 10.258], [0.814, 1.424, 7.3], [8.409, 8.034, 5.408], [5.873, 8.886, 7.847], [4.721, 5.15, 10.326], [0.693, 5.272, 6.984], [4.876, 8.65, 12.441], [3.772, 9.896, 12.367], [3.574, 0.929, 6.192], [9.287, 2.164, 8.783], [5.348, 2.687, 9.641], [3.861, 0.274, 7.667], [4.297, 7.493, 11.495], [2.281, 0.068, 5.68], [0.748, 9.45, 9.407], [3.715, 5.996, 11.34], [-0.005, 5.04, 12.004], [7.53, 3.869, 11.265], [0.962, 6.484, 9.766], [8.977, 1.126, 9.998], [7.701, 2.504, 12.18], [2.19, 10.088, 11.88], [7.872, 6.982, 7.731], [10.147, 10.115, 5.629], [5.003, 0.852, 5.393], [6.27, 9.134, 11.822], [0.382, 7.972, 9.924], [0.218, 3.897, 7.649], [5.952, 1.395, 10.364], [1.51, 1.116, 12.091], [9.927, 5.966, 6.213], [1.153, 6.205, 8.212], [7.148, 6.612, 11.474], [7.592, 0.254, 5.403], [1.377, 9.111, 12.815], [3.555, 4.084, 8.157], [7.413, 0.861, 9.919], [3.577, 5.345, 12.789], [6.208, 1.806, 11.955], [1.765, 2.526, 11.247], [6.264, 4.364, 6.398], [7.46, 5.224, 12.186], [10.018, 10.417, 9.855], [10.338, 5.546, 10.482], [4.898, 4.13, 9.071], [9.028, 1.709, 11.568], [6.743, 2.852, 5.949], [3.355, 4.049, 6.531], [0.57, 3.51, 11.939], [0.94, 9.397, 7.782], [4.732, 4.597, 5.843], [8.635, 9.6, 5.93], [7.675, 8.502, 9.789], [5.024, 9.259, 21.198], [10.629, 9.16, 17.334], [3.809, 0.675, 19.396], [6.166, 5.926, 16.395], [7.537, 2.5, 18.438], [7.793, 0.512, 22.957], [2.496, 9.257, 20.991], [1.253, 2.259, 22.58], [7.793, 7.515, 22.969], [9.292, 2.064, 17.479], [7.793, 4.008, 22.964], [5.35, 4.013, 23.006], [6.412, 7.762, 15.686], [5.35, 7.507, 23.008], [5.029, 2.261, 21.192], [1.824, 7.636, 19.036], [6.832, 3.2, 16.704], [1.08, 3.897, 19.175], [8.86, 3.998, 19.277], [0.862, 5.661, 17.257], [6.498, 2.26, 22.586], [10.272, 9.258, 21.2], [0.381, 0.68, 16.915], [4.398, 1.604, 14.469], [2.999, 2.234, 15.614], [5.351, 0.512, 23.008], [7.744, 5.768, 21.008], [6.497, 9.259, 22.589], [10.493, 0.524, 15.042], [3.612, 5.988, 17.571], [9.722, 7.322, 16.659], [1.248, 5.76, 22.582], [2.509, 2.271, 18.905], [0.632, 9.214, 19.284], [6.746, 0.58, 18.434], [3.91, 7.509, 21.477], [6.493, 5.76, 22.589], [4.078, 2.457, 17.424], [9.241, -0.021, 19.375], [9.157, 7.511, 21.491], [1.354, 2.582, 17.072], [7.743, 9.261, 21.004], [7.52, 5.852, 18.934], [5.027, 5.761, 21.189], [10.606, 4.013, 23.011], [7.945, 8.585, 16.911], [2.546, 7.513, 22.955], [6.568, 7.555, 19.099], [10.273, 5.763, 21.196], [2.171, 5.644, 18.872], [7.714, 9.237, 18.828], [1.251, 0.566, 18.895], [3.913, 4.011, 21.474], [8.758, 5.578, 17.3], [5.083, 8.884, 16.612], [2.5, 2.262, 20.991], [9.272, 7.689, 19.286], [2.547, 4.006, 22.948], [4.865, 4.459, 17.308], [3.915, 0.51, 21.475], [9.161, 4.012, 21.489], [10.606, 0.511, 23.009], [10.276, 2.263, 21.197], [1.252, 9.257, 22.581], [3.628, 4.067, 19.314], [9.164, 0.511, 21.486], [2.546, 0.507, 22.945], [6.292, 4.307, 18.872], [10.249, 3.943, 17.632], [2.497, 5.766, 20.996], [10.604, 7.508, 23.013], [7.749, 2.265, 21.002], [2.7, 8.084, 16.853], [7.882, 4.602, 15.246], [1.827, 3.092, 14.256], [6.488, 4.861, 13.429], [3.258, 2.934, 11.472], [5.249, 8.213, 13.976], [3.801, 4.207, 15.494], [10.31, 7.857, 13.437], [8.482, 7.034, 15.017], [8.077, 2.686, 13.719], [3.724, 9.872, 14.66], [4.744, 0.304, 17.554], [2.571, 0.343, 16.437], [10.312, 2.264, 13.836], [0.733, 7.346, 15.368], [4.519, 3.442, 13.194], [1.65, 5.194, 14.987], [10.082, 4.058, 15.414]]}, "notes_on_the_results": {"known_limit": "Where our DFT code holds a lanthanide's 4f shell in the core, it uses pslibrary's PAW files with an added f projector. That projector was set by agreement with VASP, so a repeat in VASP isn't wholly independent. "}, "run_times": ["melt and quench of 2 cells with the learned potential PET-MAD, 64 runs (162 atoms): 2,286 to 7,151 s each on 4 vCPUs (AMD EPYC, Intel Xeon).", "r²SCAN relaxation in our DFT code, 127 runs (162 atoms): 120 to 1,140 s each on 16 vCPUs (AMD EPYC, Intel Xeon).", "HSE06 single point in our DFT code, 4 runs (162 atoms): 818 to 1,476 s each on 16 vCPUs (Intel Xeon)."]}